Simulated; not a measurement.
{"formula": "EuAuAl6", "space_group": "P4/mmm", "property": "Bader charges", "method": {"name": "r²SCAN, with Bader's analysis of the density", "program": "our DFT code", "known_error": "In our tests on over 100 crystals, our DFT code's and VASP's mean charges of an element differed by 0.01 e in the median, and by about 0.3 e at most, in perchlorates, where our DFT code's match a calculation with all the electrons."}, "notes": ["Sites are numbered by element in the order of the structure's list, and are given only where an element's atoms differ by 0.05 e or more.", "A Bader charge is not an oxidation state: in a salt it's usually smaller, and in an alloy it also counts how the atoms share the space.", "Our own script averages the atoms' charges, and gives any maximum of the density on a bond between two like atoms of a non-metal or metalloid to those atoms.", "Electrons between the atoms, as in an electride, count as an atom's unless the density has a maximum there.", "The values leave out spin–orbit coupling.", "The remaining notes are on the crystal's structure and ground state.", "r²SCAN puts Eu's filled 4f levels too high, which narrows the gap of a compound of divalent Eu or closes it, and its volume can be 5% too small.", "r²SCAN can choose the wrong magnetic order in a metal."], "structure": {"cell": {"a": 4.311, "c": 8.56}, "sites": [["Eu", "1a", 0, 0, 0], ["Au", "1b", 0, 0, 0.5], ["Al", "2h", 0.5, 0.5, 0.1482], ["Al", "4i", 0, 0.5, 0.3278]], "relaxed_in": "r²SCAN", "starting_structure": "a calculated one from the Alexandria database"}, "values": {"mean_charges_e": {"Eu": 1.24, "Au": -3.65, "Al": 0.49}, "charges_of_unlike_sites_e": {"Al1": -0.44, "Al2": 0.96}, "mean_basin_volumes_Å3": {"Eu": 21.0, "Au": 37.7, "Al": 16.2}, "electrons_outside_the_atoms_per_formula_unit": 0.55}, "ground_state": {"method": "r²SCAN", "program": "our DFT code", "energy_above_hull_meV_per_atom": 4, "magnetic_order": "antiferromagnetic"}, "notes_on_the_results": {"notes": ["The density has maxima away from the nuclei, whose 0.55 electrons per formula unit belong to no atom.", "The basins leave out 2% of the cell, where the density is under 0.001 electrons per bohr³ or belongs to no atom."]}, "run_times": {"this_property": ["Our DFT code, r²SCAN single point with Bader charges (16 atoms, 256 k-points, spin-polarised): 76 s on 16 vCPUs (Intel Xeon)."]}}